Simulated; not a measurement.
{"formula": "Ca4LaO(BO3)3", "space_group": "Cm", "property": "surface energy and band edges", "of": {"face": "(0 0 1)", "terminations": ["O, with 2 Ca at 0.21 Å beneath it as cut", "O, with 2 Ca at 0.29 Å beneath it as cut"]}, "method": {"name": "r²SCAN on a slab", "program": "dft"}, "notes": ["The slab's two sides differ, so its energy and stress are their means, and any pair of numbers is in the order of the terminations.", "The slab is bare and stoichiometric. A learned potential (PET-OMat) chose its cut.", "The remaining notes are on the crystal's structure and ground state.", "The gap in r²SCAN is typically 20 to 30% too narrow, by our tests."], "caution": "Some of these results are doubtful; see the notes after them.", "structure": {"cell": {"a": 8.147, "b": 16.047, "c": 3.628, "beta": 101.4}, "sites": [["Ca", "4b", 0, 0.1144, 0], ["Ca", "4b", 0.1287, 0.3186, 0.3381], ["La", "2a", 0.3532, 0, 0.6652], ["B", "2a", 0.7412, 0, 0.3764], ["B", "4b", 0.3128, 0.1958, 0.7578], ["O", "2a", 0.1734, 0, 0.0818], ["O", "2a", 0.5683, 0, 0.279], ["O", "4b", 0.1601, 0.1687, 0.5588], ["O", "4b", 0.322, 0.2707, 0.9453], ["O", "4b", 0.326, 0.4252, 0.4247], ["O", "4b", 0.4554, 0.1485, 0.7631]], "relaxed_in": "r²SCAN", "starting_structure": "a measured one from the Crystallography Open Database", "slab": {"atoms": 90, "thickness_A": 17.8, "surface_cell": {"a": 8.15, "b": 9.0, "gamma": 63.1}}}, "values": {"mean_surface_energy_J_per_m2": null, "ionisation_energy_eV": null, "electron_affinity_eV": null}, "ground_state": {"method": "r²SCAN", "program": "dft", "energy_above_hull_meV_per_atom": 1, "magnetic_order": "none"}, "notes_on_the_results": {"notes": ["As cut, the slab has an electric field inside, from a polar cut or from charge that passes between its sides, and it wasn't relaxed. Another termination of this face needn't have one. Such a field tilts a slab's levels, and makes its energy depend on its thickness. So its figures are unreliable, and none is given as a value.", "The cut breaks 12.2 Ca–O (2.34 to 2.45 Å) and 3.1 La–O (2.32 to 2.55 Å) bonds per nm², besides 3.1 Ca–O (2.99 Å) contacts, for the two new faces together."], "on_the_method": {"known_error": "None applies, since it gives no value."}}, "run_times": {"this_property": ["The learned potential PET-OMat, first guess at the structure, which DFT may not use (18 atoms): 9 s on 4 vCPUs (Intel Xeon).", "The learned potential PET-OMat, screening and relaxations of candidate slabs, 5 runs (at most 128 atoms): from 93 s (1 face) to 11 min (13 faces) on 16 vCPUs (AMD EPYC), summing to 26 min.", "r²SCAN single point, 17 runs: from 40 s (18 atoms, 931 k-points) to 6.5 min (108 atoms, 42 k-points, cell with vacuum) on 16 vCPUs (AMD EPYC), summing to 47 min.", "r²SCAN single point, 5 runs (18 atoms): from 16 s (63 k-points) to 28 s (81 k-points) on 4 vCPUs (AMD EPYC), summing to 1.8 min.", "r²SCAN single point with band energies, 2 runs (18 atoms, bands at 1 k-point): 13 s (24 k-points) and 15 s (45 k-points) on 4 vCPUs (AMD EPYC).", "HSE06 single point (18 atoms, 24 k-points): 18 s on 16 vCPUs (AMD EPYC).", "Together these used 20 vCPU-hours.", "These runs were for 7 cuts of its faces together."]}}